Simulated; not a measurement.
{"formula": "FeRe2O8", "space_group": "C2/m", "property": "electric field gradients and quadrupole couplings", "method": {"name": "r²SCAN+U+rVV10 (U = 2.5 eV on Fe)", "program": "dft", "known_error": "In our tests on 74 crystals, none a known magnet or with a U, 83 quadrupole couplings lay typically 10% from the measured ones, but small ones can be far off, and in four salts with nearly degenerate d orbitals Fe's Mössbauer splittings were mostly 1.6 to 3 times too large."}, "notes": ["The gradients are for atoms at rest. Vzz is the tensor's principal value of largest size. A coupling is the size of eQVzz/h, for the isotope's tabulated quadrupole moment Q (Stone, IAEA, INDC(NDS)-0833, 2021). A site's number counts its element's sites in the structure's order. The gradients are calculated with harder PAW data than usual, which can change the gradients at elements other than Re by about a tenth.", "Spin–orbit coupling is left out, which can move the gradients at and beside Re. In our tests it moved some heavy elements' by next to nothing, and Bi's in Bi₂Se₃ by over half.", "The gradients are those of the magnetic state, whose order, uneven filling of the orbitals or slight distortion can give a site a gradient or an asymmetry that the structure's symmetry forbids. Where it makes a site's atoms differ, the largest is given. An NQR line leaves out the hyperfine field of that order, which would split it.", "The remaining notes are on the crystal's structure and ground state.", "In our tests on oxides, the gap in r²SCAN with a U missed measured ones by 0.5 eV on average, and was about as often too wide as too narrow.", "r²SCAN+U+rVV10 can choose the wrong magnetic order, or give one to a crystal that really has none.", "With a U, an order of the d orbitals can distort a crystal far more than it really does."], "caution": "Some of these results are doubtful; see the notes after them.", "structure": {"cell": {"a": 9.744, "b": 5.896, "c": 5.529, "beta": 91.86}, "sites": [["Fe", "2a", 0, 0, 0], ["Re", "4i", 0.3268, 0, 0.3019], ["O", "4i", 0.1484, 0, 0.2706], ["O", "4i", 0.3664, 0, 0.6056], ["O", "8j", 0.1106, 0.2565, 0.8304]], "relaxed_in": "r²SCAN+U+rVV10 (U = 2.5 eV on Fe)", "starting_structure": "a calculated one, made by putting other elements into a structure from the Materials Project or the Crystallography Open Database and relaxing it with the learned potential PET-OMat"}, "values": {"sites": {"Fe": {"Vzz_1e21_V_per_m2": 18.8, "asymmetry": 0.12}, "Re": {"Vzz_1e21_V_per_m2": 8.91, "asymmetry": 0.95, "Vzz_axis": "at 47° to its shortest bond (to O)", "isotope": "187Re", "quadrupole_coupling_size_MHz": 418, "highest_NQR_line_MHz": 111}, "O1": {"Vzz_1e21_V_per_m2": 4.65, "asymmetry": 0.1, "isotope": "17O", "quadrupole_coupling_size_MHz": 2.88, "highest_NQR_line_MHz": 0.861}, "O2": {"Vzz_1e21_V_per_m2": 2.18, "asymmetry": 0.07, "isotope": "17O", "quadrupole_coupling_size_MHz": 1.35, "highest_NQR_line_MHz": 0.404}, "O3": {"Vzz_1e21_V_per_m2": 4.16, "asymmetry": 0.29, "isotope": "17O", "quadrupole_coupling_size_MHz": 2.57, "highest_NQR_line_MHz": 0.759}}}, "ground_state": {"method": "r²SCAN+U+rVV10", "program": "dft", "energy_above_hull_meV_per_atom": 0, "magnetic_order": "ferromagnetic", "kind_of_order_is_decided_in_this_method": false}, "notes_on_the_results": {"notes": ["By Löwdin's projections, Re's d orbitals hold 4.58 electrons, and dxy + dx²−y² − (dxz + dyz)/2 − dz² is +0.02, with z along the axis of Vzz. These counts move charge from anions to cations, so they compare only between sites with like neighbours, and to about 0.03 electron. A positive imbalance makes Vzz more positive, but uneven p orbitals, which aren't counted, often outweigh it.", "Where the asymmetry is near 1, Vzz's sign and axis say little.", "The remaining notes are on the crystal's structure and ground state.", "The crystal's relaxation moved far from the starting structure.", "The crystal's relaxation began in space group P-3m1 with 11 atoms in the primitive cell, and didn't keep that symmetry.", "The magnetic order is undecided, since the lowest states are too close to rank with confidence.", "The gap depends on the order: in r²SCAN+U+rVV10 and on the same k-points, another state, with opposed spins and no net moment, has a gap that is 0.09 eV wider.", "The electrons with a U may settle in several states, and this is the lowest that a search found in this cell."]}, "run_times": {"this_property": ["r²SCAN+U+rVV10 single point with electric field gradients (11 atoms, 240 k-points, spin-polarised, 800 eV cutoff): 50 s on 16 vCPUs (Intel Xeon).", "r²SCAN+U+rVV10 single point (11 atoms, 240 k-points, spin-polarised): 25 s on 16 vCPUs (Intel Xeon).", "Together these used 20 vCPU-minutes."]}}